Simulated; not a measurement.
{"formula": "Tb3GaO6", "space_group": "Cmc2_1", "property": "band gap", "method": {"name": "HSE06, without phonons or spin–orbit coupling", "program": "our DFT code"}, "notes": ["Real 4f levels can lie within the gap, and absorb light below it.", "Coordinates of k are in the reciprocal axes of the conventional cell.", "The remaining notes are on the crystal's structure and ground state.", "Tb is calculated as trivalent, with its 4f electrons held in the core, so their moment and levels are left out. Its PAW file is pslibrary's, regenerated with an added f projector that was set by agreement with VASP."], "structure": {"cell": {"a": 8.885, "b": 11.135, "c": 5.429}, "sites": [["Tb", "4a", 0, 0.1026, 0], ["Tb", "8b", 0.1929, 0.3946, 0.0473], ["Ga", "4a", 0, 0.3071, 0.5786], ["O", "4a", 0, 0.2841, 0.2439], ["O", "4a", 0, 0.4606, 0.7187], ["O", "8b", 0.1573, 0.237, 0.7549], ["O", "8b", 0.1601, 0.0158, 0.2747]], "relaxed_in": "r²SCAN", "starting_structure": "a measured one from the Crystallography Open Database"}, "values": {"band_gap_eV": 5.33, "gap_type": "indirect", "valence_top_at": "zone-boundary point k = (0, 1, 0)", "conduction_bottom_at": "Γ", "least_direct_gap_eV": 5.47, "least_direct_gap_at": "Γ"}, "ground_state": {"method": "r²SCAN", "program": "our DFT code", "energy_above_hull_meV_per_atom": 0, "band_gap_eV": 4.31, "magnetic_order_without_4f_moments": "none"}, "notes_on_the_results": {"on_the_method": {"known_error": "In our tests on crystals other than halides to which it gave 4 to 6 eV, HSE06 missed 14 measured band gaps by 0.4 eV on average, nearly always too narrow, and 28 edges of absorption by as much, either way."}}, "run_times": {"this_property": ["Our DFT code, HSE06 single point with band energies (20 atoms, 36 k-points, bands at 4 k-points): 96 s on 16 vCPUs (AMD EPYC)."]}}